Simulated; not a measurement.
{"property": "core-level binding energies and their shifts (XPS)", "surface": "hydroxylated α-Al₂O₃(0001), with 15.3 bridging OH per nm²", "species": "GeF4 (germanium tetrafluoride), adsorbed whole. Its Ge is bonded to 1 O of the surface. It accepts 6 hydrogen bonds.", "structure_from": "r²SCAN+rVV10 in our DFT code relaxed it, after a search with a learned potential. It's a structure in which the adsorbate stays whole, but not the lowest.", "series": ["Core levels after adsorption of compounds of Ge on hydroxylated α-Al₂O₃(0001), with 15.3 bridging OH per nm², changing the ligands", "Core levels after adsorption of the compounds MF4 on hydroxylated α-Al₂O₃(0001), with 15.3 bridging OH per nm², changing the central atom M", "Core levels after adsorption of GeF4 on the metals, nitrides and oxides that meet in selective deposition, changing the surface"], "slab": "The slab was cut from the bulk crystal, with 4 Al–O₃–Al layers, of which the lowest is held. Each outer Al was replaced by three H. Its back is bare and relaxed. Here its cell has 49 Al, 84 O, 21 H, Ge and 4 F in all, on 1.37 nm², which makes 0.73 of the added species per nm².", "definition": "A binding energy is the energy that takes one electron out of that atom's core shell, with the other electrons relaxed and the nuclei held, as in the main line of an X-ray photoelectron spectrum (XPS). It counts from the clean face's vacuum level, with the substrate's own lines held where they are on the clean face, as spectra are aligned in practice. A measured spectrum counts from the sample's Fermi level, and so lies several eV lower, so it's the distances between the lines here, the substrate's included, that compare with one. A shift is this line less the other, so that a positive one is a higher binding energy. Its initial-state part is the change in the depth of the shell's Kohn–Sham level without a hole, and its final-state part is the rest, which is negative where the hole is better screened. Satellites, multiplets and vibrations are left out.", "method": "Plane-wave PAW DFT in VASP 6.6.1, in r²SCAN, HSE06 and PBEsol, all on that one structure, with a cutoff of 450 eV, real-space projectors, Gaussian smearing of 0.05 eV, the Γ point, and the Coulomb kernel cut off across the vacuum. The PAW files are Al_GW, O, H, Ge_d and F. Each energy is the difference of two self-consistent total energies, with and without the hole (ΔSCF). The hole is spherical and has no spin, and the rest of the core is frozen. The runs have no spin. The electron leaves the slab. Our own classical correction turns the thin slab, with a hole in every cell, into a thick solid with one hole. It treats the hole as a charge in a layered dielectric (after Komsa and Pasquarello, Phys. Rev. Lett. 110, 095505, 2013), whose permittivity is the slab's own answer to a field in r²SCAN. With a hole the bands' fillings are held, with few or no empty bands, so VASP's warnings of too few bands and of their order are expected. The energy is minimised until a step gains under 3 meV, or for at most 16 steps (twice, if those still gain over 30), in PBEsol from the ground state's orbitals, and then in each other functional from the last one's. That aims at the state which grows out of the ground state, though where the hole pulls an empty level down, electrons can drift into it. Ge's 3d shell is in the valence, so a hole in its 3p shell stands in for one in 3d. Charges are Bader's, from critic2, and count the hole's own. They're only a rough guide to a shift, since a hole makes its atom's basin swell, and the border between two atoms of one element moves easily. So a species' gain of Bader electrons overstates what the hole draws from the slab, most of all where its atom is bonded to the surface. A bond here is a distance within about 0.4 Å of the sum of two covalent radii.", "scale": "The calculation gives only differences, so each functional is made to match one measured line of each element, which no shift depends on: Ge 3d5/2 at 36.85 eV in GeH4 gas (our estimate from the unresolved doublet's 36.9 eV in Perry and Jolly, 1973, on a later calibration); F 1s at 694.31 eV in HF gas (as given by Beach, 1985); O 1s at 539.9 eV in H2O gas (as given by Ozaki et al., 2016); Al 2p3/2 at 72.7 eV from the Fermi level in aluminium (as given by Preobrajenski et al., 2021), with HSE06 made to match r²SCAN on AlCl3 gas instead. ", "known_errors": "Our lab check was on OH, water and small molecules on oxides, half of them on TiO₂. r²SCAN missed 14 measured shifts between two lines of one element in one sample by 0.30 eV on average, or 11% of their mean size (HSE06 by 0.31 eV and PBEsol by 0.29 eV), and by 1.1 at most, and had the right sign in 14 of the 14 of 0.2 eV or more. It missed 4 distances between lines of unlike elements by 0.34 eV on average, or 0.16% (HSE06 by 0.26 eV and PBEsol by 0.53 eV), and by 0.5 at most. That met our own marks. It had no case like this one, with such a species on this sort of substrate, so these values' errors may be larger. The scale of Al is set in a metallic crystal, and carries over to other materials less well. On such scales r²SCAN's binding energies of gases were off from measurements by -0.1 to +0.1 eV for Sn, -1.2 to -0.3 eV for Ti, -1.1 to -0.3 eV for Cr, +0.3 to +0.4 eV for Fe and +0.2 to +0.9 eV for Co (at most 0.3%), and no other element was tested. A distance between such a line and another element's has that error too, and shifts between like compounds should be surer. On the molecules by which we chose the PAW files, r²SCAN's shifts differed on average from those of all-electron PySCF, whose whole core relaxes, by 0.04 eV for Ge (1%; 5 molecules; 0.10 eV in the final-state part alone), 0.03 eV for F (3%; 8 molecules; 0.01 eV in the final-state part alone), 0.03 eV for O (2%; 8 molecules; 0.05 eV in the final-state part alone) and 0.15 eV for Al (6%; 6 molecules; 0.09 eV in the final-state part alone). In tests on a few insulators and semiconductors, a line moved by 0.03 eV on average and 0.16 at most with the holes twice as far apart, at the same coverage (21 holes, in PBEsol); by 0.03 eV on average and 0.10 at most with a thicker slab (9 holes, in PBEsol); by 0.01 eV on average and 0.08 at most with a finer k-mesh (15 holes, in PBEsol); by 0.03 eV on average and 0.13 at most with a cutoff of 600 eV and exact projectors (9 holes, in r²SCAN). Between our thin slabs of one compound, the distance of the substrate's own lines from each other varies by up to about 0.4 eV (0.7 in SrTiO₃). No shift of a surface species from a free molecule was checked against measurements, and such a one also has the error of the face's vacuum level. The lines are for this coverage, and include the field of the species in the other cells. In three PBEsol tests outside metals, a quarter of the coverage moved a line by 0.14 to 0.37 eV, or 14 to 27% of the species' change to the vacuum level. A line also depends on its structure: bonds 0.02 Å shorter moved one molecule's Hf 4f by 0.22 eV.", "substrate": {"about": "Its own lines are of a hole on one atom near the clean slab's middle, which is only 4 Å under its outermost atoms, moved by their initial-state shifts to the mean of that element's atoms there.", "binding_energy_eV": {"Al 2p3/2": {"r²SCAN": 77.52, "HSE06": 77.42, "PBEsol": 77.28}, "O 1s": {"r²SCAN": 534.24, "HSE06": 534.16, "PBEsol": 534.34}}, "standard_deviation_of_those_atoms'_levels_in_r²SCAN_eV": {"Al": 0.13, "O": 0.04}, "electronic_permittivity_in_the_slab's_middle_in_r²SCAN": 3.2, "change_of_the_vacuum_level_from_the_clean_face's_in_r²SCAN_eV": 1.12}, "lines": [{"line": "Ge 3d5/2", "atom": "Ge1", "which_is": "Ge in GeF4, bonded to 4 F, and to O of the surface", "atoms_like_it_with_itself": 1, "bond_lengths_ang": {"F": [1.74, 1.74, 1.78, 1.79], "surface O": [1.83]}, "height_over_the_clean_face's_outermost_heavy_atom_ang": 2.0, "doubt": "Its energy was slow to settle, probably as electrons drifted into a level that the hole pulls down. So every functional's value may include some or all of that transfer, and a measured line may be split, or lie higher. ", "binding_energy_eV": {"r²SCAN": 37.33, "HSE06": 37.5, "PBEsol": 37.12}, "shifts": [{"from": "free GeF4's Ge bonded to 4 F", "eV": {"r²SCAN": -3.74, "HSE06": -3.75, "PBEsol": -3.78}, "initial-state_part_in_r²SCAN_eV": -2.15, "final-state_part_in_r²SCAN_eV": -1.59}], "in_r²SCAN": {"bader_charge_without_and_with_the_hole_e": [2.68, 3.01], "species'_gain_of_bader_electrons_with_the_hole": 0.28, "correction_for_the_hole's_images_already_included_eV": 2.41}}, {"line": "F 1s", "atom": "F2", "which_is": "F in GeF4, bonded to Ge", "atoms_like_it_with_itself": 4, "bond_lengths_ang": {"Ge": [1.74]}, "hydrogen_bonds": ["accepted from O, 2.20 Å from the H"], "height_over_the_clean_face's_outermost_heavy_atom_ang": 2.6, "binding_energy_eV": {"r²SCAN": 690.01, "HSE06": 689.96, "PBEsol": 689.98}, "shifts": [{"from": "free GeF4's F bonded to Ge", "eV": {"r²SCAN": -3.84, "HSE06": -3.9, "PBEsol": -3.85}, "initial-state_part_in_r²SCAN_eV": -2.58, "final-state_part_in_r²SCAN_eV": -1.26}], "in_r²SCAN": {"bader_charge_without_and_with_the_hole_e": [-0.71, 0.03], "species'_gain_of_bader_electrons_with_the_hole": 0.16, "range_of_the_like_atoms'_initial-state_shifts_from_this_one_eV": [-0.2, 0.06], "correction_for_the_hole's_images_already_included_eV": 2.51}}, {"line": "O 1s", "atom": "O3", "which_is": "surface O bonded to H and Al, and to Ge of the species", "atoms_like_it_with_itself": 1, "bond_lengths_ang": {"H": [1.01], "Al": [1.96], "species Ge": [1.83]}, "hydrogen_bonds": ["donated to O, 1.73 Å from the H"], "height_over_the_clean_face's_outermost_heavy_atom_ang": 0.2, "binding_energy_eV": {"r²SCAN": 537.24, "HSE06": 537.22, "PBEsol": 537.16}, "shifts": [{"from": "the substrate's own line", "eV": {"r²SCAN": 3.0, "HSE06": 3.06, "PBEsol": 2.82}, "initial-state_part_in_r²SCAN_eV": 2.64, "final-state_part_in_r²SCAN_eV": 0.36}], "in_r²SCAN": {"bader_charge_without_and_with_the_hole_e": [-1.42, -0.88], "correction_for_the_hole's_images_already_included_eV": 2.26}}], "agreement_of_the_functionals": {"shifts_whose_sign_they_agree_on": 3, "shifts_whose_sign_they_disagree_on": 0, "their_mean_span": "0.11 eV, or 3% of the shifts' mean size"}, "clean_face's_top_atoms'_binding_energies_in_r²SCAN_eV": ["O bonded to H and 2 Al, 0.0 Å deep: 535.89", "O bonded to 4 Al, 2.2 Å deep: 534.48"], "structure": {"about": "In Å, with z along the outward normal. The atoms with lines are numbered, and the rest of the species and the slab's nearest atoms follow.", "cell_ang": [[12.576, 0.0, 0.0], [-6.288, 10.891, 0.0], [0.0, 0.0, 20.0]], "atoms": ["Ge1 0.00 0.00 0.00", "F2 0.50 1.57 0.56", "O3 0.04 0.04 -1.83", "F -1.69 0.57 0.17", "F -0.54 -1.56 0.55", "F 1.67 -0.56 0.23", "H 0.90 0.55 -2.04", "H -2.61 -0.08 -1.22", "H -1.76 1.85 -1.19", "H 1.95 -1.79 -1.21", "Al 0.23 -1.54 -2.98", "H 2.84 0.27 -1.19", "H -0.67 -2.78 -1.17", "H 1.00 2.82 -1.17", "Al -1.66 0.62 -3.37", "O 2.62 0.52 -2.10", "O 1.77 -1.98 -2.14", "O -2.72 -0.36 -2.14", "O 1.32 -0.52 -4.18", "O -1.80 2.03 -2.13", "O -0.92 -2.58 -2.07", "O -1.15 -0.98 -4.16", "O 0.86 2.73 -2.12", "O -0.41 1.72 -4.20", "Al 2.93 -0.99 -3.28", "Al -0.68 3.19 -2.94", "Al 1.12 1.11 -5.07"]}, "run_times": ["the ground state of a slab in VASP, in PBEsol and then r²SCAN and then HSE06, with its answer to a field (159 atoms): 1,627 s on 16 vCPUs (Intel Xeon).", "a core hole of a slab in VASP, in PBEsol and then r²SCAN and then HSE06, 3 runs (159 atoms): 1,318 to 1,530 s each on 16 vCPUs (AMD EPYC)."]}